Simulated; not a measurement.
{"formula": "NH4K5Zn4Sn5S17", "space_group": "I-4m2", "property": "surface energy and band edges", "of": {"face": "(1 0 1)", "terminations": ["Sn, with 2 S at 0.23 Å beneath it as cut", "K, with 2 S at 0.54 Å beneath it as cut"]}, "method": {"name": "r²SCAN+rVV10 on a slab", "program": "dft"}, "notes": ["The cut breaks 8.7 K–S (3.13 to 3.98 Å) and 0.9 Sn–S (2.47 Å) bonds per nm², for the two new faces together.", "The slab's two sides differ, so its energy and stress are their means, and any pair of numbers is in the order of the terminations.", "The slab is bare and stoichiometric. A learned potential (PET-OMat) chose its cut.", "The values leave out spin–orbit coupling.", "The remaining notes are on the crystal's structure and ground state.", "The gap in r²SCAN+rVV10 is typically 20 to 30% too narrow, by our tests."], "caution": "Some of these results are doubtful; see the notes after them.", "structure": {"cell": {"a": 13.813, "c": 9.343}, "sites": [["K", "2a", 0, 0, 0], ["K", "8g", 0.2636, 0.2636, 0], ["Zn", "8i", 0.1386, 0, 0.3583], ["Sn", "2c", 0, 0.5, 0.25], ["Sn", "8i", 0.224, 0, 0.7285], ["N", "2d", 0, 0.5, 0.75], ["H", "8i", 0.44, 0, 0.1855], ["S", "2b", 0, 0, 0.5], ["S", "8i", 0.2825, 0, 0.4886], ["S", "8i", 0.3585, 0, 0.9022], ["S", "16j", 0.1363, 0.1428, 0.7872]], "relaxed_in": "r²SCAN+rVV10", "starting_structure": "a measured one from the Crystallography Open Database", "slab": {"atoms": 108, "thickness_A": 23.2, "surface_cell": {"a": 10.83, "b": 10.83, "gamma": 79.3}}}, "values": {"mean_surface_energy_J_per_m2": null, "ionisation_energy_eV": null, "electron_affinity_eV": null}, "ground_state": {"method": "r²SCAN+rVV10", "program": "dft", "energy_above_hull_meV_per_atom": 17, "magnetic_order": "none"}, "notes_on_the_results": {"notes": ["As cut, the slab has an electric field inside, from a polar cut or from charge that passes between its sides, and it wasn't relaxed. Another termination of this face needn't have one. Such a field tilts a slab's levels, and makes its energy depend on its thickness. So its figures are unreliable, and none is given as a value."], "on_the_method": {"known_error": "None applies, since it gives no value."}}, "run_times": {"this_property": ["The learned potential PET-OMat, first guess at the structure, which DFT may not use (36 atoms): 12 s on 4 vCPUs (AMD EPYC).", "The learned potential PET-OMat, screening and relaxations of candidate slabs, 5 runs: from 1.9 min (at most 128 atoms, 1 face) to 15 min (at most 128 atoms, 9 faces) on 16 vCPUs, summing to 39 min.", "r²SCAN+rVV10 single point, 17 runs: from 20 s (36 atoms, 24 k-points) to 6.5 min (108 atoms, 25 k-points, cell with vacuum) on 16 vCPUs, summing to 45 min.", "r²SCAN+rVV10 single point, 2 runs (36 atoms): 74 s (16 k-points) and 87 s (18 k-points) on 4 vCPUs (Intel Xeon).", "r²SCAN+rVV10 single point (180 atoms, 15 k-points, cell with vacuum): 9.2 min on 32 vCPUs (Intel Xeon).", "r²SCAN+rVV10 relaxation in a fixed cell, 5 runs (cell with vacuum): from 66 s (108 atoms, 4 k-points, 7 steps) to 9.0 min (108 atoms, 16 k-points, 14 steps) on 16 vCPUs, summing to 16 min.", "r²SCAN+rVV10 single point with band energies, 3 runs: from 24 s (36 atoms, 3×3×3 k-mesh, bands at 1 k-point) to 7.9 min (108 atoms, 30 k-points, bands at 14 k-points, cell with vacuum) on 16 vCPUs, summing to 14 min.", "HSE06 single point with band energies (36 atoms, 3×3×3 k-mesh, bands at 2 k-points): 81 s on 32 vCPUs (Intel Xeon).", "HSE06 single point (72 atoms, 2 k-points, cell with vacuum): 61 s on 16 vCPUs (AMD EPYC).", "Together these used 36 vCPU-hours.", "These runs were for 5 cuts of its faces together."]}}